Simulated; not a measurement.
{"formula": "Rb2Cu2Si8O19", "space_group": "P2_1/m", "property": "altermagnetism and spin splitting", "method": {"name": "r²SCAN+U (U = 3 eV on Cu)", "program": "dft", "known_error": "Its classing of a given order agreed with a second analysis for all 137 antiferromagnets in our tests, so it is as sure as the calculated order and structure."}, "notes": ["The remaining notes are on the crystal's structure and ground state.", "In our tests on ten oxides and oxychlorides of divalent Cu, the gap in r²SCAN with a U missed measured ones by 0.4 eV on average, and was from 1.0 too narrow to 0.4 too wide.", "r²SCAN+U can choose the wrong magnetic order, or give one to a crystal that really has none."], "structure": {"cell": {"a": 9.832, "b": 8.41, "c": 11.517, "beta": 95.47}, "sites": [["Rb", "2e", 0.0314, 0.25, 0.5609], ["Rb", "2e", 0.399, 0.25, 0.0263], ["Cu", "4f", 0.3494, 0.0083, 0.5187], ["Si", "4f", 0.0689, 0.0649, 0.889], ["Si", "4f", 0.1552, 0.0688, 0.2846], ["Si", "4f", 0.3104, 0.562, 0.7754], ["Si", "4f", 0.4219, 0.5658, 0.2595], ["O", "2a", 0, 0, 0], ["O", "2e", 0.1096, 0.25, 0.9098], ["O", "2e", 0.1022, 0.25, 0.258], ["O", "2e", 0.6208, 0.25, 0.7619], ["O", "2e", 0.652, 0.25, 0.219], ["O", "4f", 0.0345, 0.5486, 0.227], ["O", "4f", 0.1845, 0.0268, 0.4187], ["O", "4f", 0.2107, 0.5283, 0.8786], ["O", "4f", 0.2504, 0.0046, 0.6528], ["O", "4f", 0.2904, 0.0426, 0.2125], ["O", "4f", 0.4567, 0.0247, 0.8236], ["O", "4f", 0.4696, 0.5244, 0.3936]], "relaxed_in": "r²SCAN+U (U = 3 eV on Cu)", "starting_structure": "a measured one from the Crystallography Open Database"}, "values": {"is_altermagnet": false, "largest_spin_moment_within_a_sphere_μB": 0.73, "best_other_order_less_best_altermagnet_meV_per_magnetic_atom": -8.5}, "ground_state": {"method": "r²SCAN+U", "program": "dft", "energy_above_hull_meV_per_atom": 0, "magnetic_order": "antiferromagnetic"}, "notes_on_the_results": {"notes": ["In the calculated order, spins are opposed in all of the Cu–Cu pairs at 3.04 Å and in all at 4.07 Å. The real crystal's pattern can be another.", "It isn't an altermagnet, since an inversion takes one spin's atoms to the other's, which makes the two spins' bands the same at every k-point. Of the orders that were searched, the best altermagnet lies 8.5 meV per Cu higher. That compares the best order of each sort on the structure and k-points of the search's rougher runs, and so leaves out what each gains by relaxing."]}}